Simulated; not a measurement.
{"formula": "CeAuCd", "space_group": "P-62m", "property": "orbital make-up of the electronic states", "method": {"name": "r²SCAN, with Löwdin's projections of the states", "program": "our DFT code", "known_error": "In our tests on 61 crystals, our DFT code and VASP agreed within 0.05 eV on a centre and 1 point on a share nine times in ten, but another choice of orbitals often changes a share by 10 to 60% of itself, and typically moves a centre by 0.1 eV, or by 0.3 for an early metal's d and 0.7 for a metal's p."}, "notes": ["Our DFT code projects the states on free atoms' orbitals, made orthogonal by Löwdin's method, and our own script averages over energy, so counts and shares are approximate.", "A shell's centre is the mean energy of the middle 80% of its filled states, over all its element's atoms, and its marks are the means around their 10% and 90% points. Its count includes its share of the bonds, so a formally empty shell has one too.", "In our tests against measurement (in arXiv:1505.05245 and arXiv:2007.11150), r²SCAN put the d states of Zn and Cd 1.6 to 3.2 eV too high.", "Energies are from the Fermi level, and states are counted down to −12 eV, or −17 for Ce 5d and Cd 4d. A shell may have gaps between its marks, so its centre is a mean and needn't be a level. Weight in a distant band can pull a mark far out, and the centre too.", "Densities of states are of both spins, and are converged to about 5%, except beside narrow peaks and in dips. Those at the Fermi level are averaged over about 0.1 eV, so beside a steep edge they take in its tail.", "The rest of the states lies in shells that aren't named, such as most elements' outer s, or in no orbital, as between the atoms. Most metals' empty p shells aren't projected on, so their neighbours' counts and shares take in part of that weight.", "The d shell of Ce is wide enough to take in part of the neighbours' states, so its weight in the filled states and at the Fermi level can be too high.", "These states are calculated without spin–orbit coupling, which would split Au 5d and Ce 4f.", "The remaining notes are on the crystal's structure and ground state.", "r²SCAN leaves the 4f electron of trivalent Ce at the Fermi level, which can make an insulator a metal. A partly filled 4f shell has several states in r²SCAN, and a calculation can end in one that is up to 0.1 eV per atom above the lowest.", "r²SCAN can give a metal moments that are too large, or that the real one lacks, and can choose the wrong order."], "caution": "The crystal's structure or ground state is in some doubt; see the notes after the results.", "structure": {"cell": {"a": 7.917, "c": 4.074}, "sites": [["Ce", "3f", 0.4085, 0, 0], ["Au", "1a", 0, 0, 0], ["Au", "2d", "1/3", "2/3", 0.5], ["Cd", "3g", 0.7467, 0, 0.5]], "relaxed_in": "r²SCAN", "starting_structure": "a measured one from the Crystallography Open Database"}, "values": {"filled_shells": {"Ce 5d": {"electrons_per_atom": 2.4, "centre_eV": -2.22, "lower_mark_eV": -5.6, "upper_mark_eV": -0.2}, "Ce 4f": {"electrons_per_atom": 1.2, "centre_eV": -0.34, "lower_mark_eV": -1.3, "upper_mark_eV": -0.2}, "Au 5d": {"electrons_per_atom": 9.6, "centre_eV": -4.97, "lower_mark_eV": -5.6, "upper_mark_eV": -4.4}, "Cd 4d": {"electrons_per_atom": 9.9, "centre_eV": -9.0, "lower_mark_eV": -9.2, "upper_mark_eV": -8.8}}, "states_at_the_fermi_level_per_eV_per_atom": 0.85, "mean_states_per_eV_per_atom_in_ranges_from_the_fermi_level": {"−1.5 to 0 eV": 0.73, "−0.3 to 0 eV": 1.2, "0 to 0.3 eV": 0.78, "0 to 1.5 eV": 1.79}, "shares_at_the_fermi_level_percent": {"Ce 5d": 45, "Ce 4f": 21, "Au 5d": 2, "the rest": 31}, "states_at_the_fermi_level_per_eV_per_atom_of_its_element": {"Ce 5d": 1.15, "Ce 4f": 0.55, "Au 5d": 0.048, "Cd 4d": 0.009}}, "ground_state": {"method": "r²SCAN", "program": "our DFT code", "energy_above_hull_meV_per_atom": 0, "magnetic_order": "ferromagnetic", "kind_of_order_is_decided_in_this_method": false}, "notes_on_the_results": {"notes": ["Within 1.5 eV of the Fermi level the density of states, per eV and atom and averaged over about 0.1 eV, is highest (5.79) at the upper end of that range. Within 1.5 eV of the Fermi level it is lowest (0.26) at −1.40 eV.", "The remaining notes are on the crystal's structure and ground state.", "One compound that might be among its lowest competing phases, Ce₆Au₁₁Cd₇ (from our own calculations, space group Cm, with 24 atoms in its primitive cell), went uncalculated, so the energy above the hull may be too low.", "Learned potentials relaxed some other structures of this formula and put them higher, and DFT didn't calculate them, so one may still be lower.", "The magnetic order is undecided, since the lowest states are too close to rank with confidence.", "Spin–orbit coupling takes the ground state's density of states at the Fermi level from 0.85 to 1.56 per eV per atom. So large a change may come from a sharp peak, and is then unreliable."]}, "run_times": {"this_property": ["Our DFT code, r²SCAN single point with density of states (9 atoms, 225 k-points, 1,600-point k-mesh for the density of states, spin-polarised): 74 s on 16 vCPUs (AMD EPYC)."]}}